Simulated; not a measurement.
{"material": "amorphous Zr₀.₆Ti₀.₄O₂ on 4H-SiC", "family": "amorphous insulators on GaN and silicon carbide", "design": {"channel": "4H-SiC", "host": "Zr", "guest": "Ti", "share": 0.4, "nitrogen": 0}, "what": "one periodic stack of amorphous Zr₀.₆Ti₀.₄O₂ and 4H-SiC(0001), with two interfaces", "formula": "Ti12Zr18C120H24O72Si120", "method": "Quenched from the melt with the learned potential PET-MAD, and partly relaxed in r²SCAN with the channel's inner planes held. The barriers use this stack's line-up, HSE06 edges for the channel, and dielectric-dependent PBE0 edges for the vibrating glass. The channel is two mirrored halves, whose backs are capped with hydrogen and face each other across a gap.", "check_against_measurements": {"summary": "Barriers for holes were compared with 18 photoemission values from three groups, mostly of simple oxides on GaN. A change of insulator within one group's values was 0.63 eV off, against 1.03 eV for predicting no change, but among the metal oxides alone it was hardly better than predicting no change. Barriers for electrons failed the same check (1.6 eV off, no better than no change), and oxynitrides, the interface's own dipole and the other properties are unchecked.", "properties": {"barrier for holes": {"bar": "missed, with an error in a change of 0.63 eV, where 0.5 was allowed and predicting no change gives 1.03", "least_change_taken_as_resolved": "0.65 eV"}}, "failed": {"barrier for electrons": "an error in a change of 1.63 eV, against a bar of 0.50 and 1.60 for predicting no change"}}, "known_limit": "Against 12 measured cases on GaN and SiC, ten of this method's conduction edges were within about 0.8 eV, as often high as low. MgO's was about 3 eV too low, and that of an oxide of Al and Ti 1.5 eV too high. So a change in the barrier for electrons between insulators was no better than predicting none.", "caveats": ["By our own rule, a cell is partly crystallised if its cations' strongest Bragg peak is over half a perfect crystal's. Glassy ones have 0.15 to 0.4 of it, and some lie between.", "The hybrid's gaps of these glasses can miss those of real films by about 2 eV either way. Silica's is 9.9 eV against a measured 8.9 (Afanas'ev and Stesmans, 2000), and MgO's barriers on GaN are 2.3 eV for holes and 0.1 for electrons, against a measured 1.2 and 2.8 (Supardan and colleagues, 2019)."], "quench_ps": 13.8, "partly_crystallised": false, "strongest_bragg_peak_of_the_cations": 0.419, "barriers_ev": {"electrons": -0.284, "holes": 2.141}, "r2scan_gap_at_one_k_point_ev": 1.999, "largest_force_left_ev_angstrom": 0.061, "structure_from_learned_potential": {"lattice_angstrom": [[9.228, 5.328, 0.0], [-9.228, 5.328, 0.0], [0.0, 0.0, 44.0]], "sites_fractional": [["Si", 0.0013, 0.5051, 0.6223], ["Si", 0.1623, 0.836, 0.6226], ["Si", 0.998, 0.0026, 0.6236], ["Si", 0.1683, 0.3418, 0.6248], ["Si", 0.3351, 0.6748, 0.6216], ["Si", 0.3306, 0.1662, 0.6239], ["Si", 0.498, 0.5012, 0.621], ["Si", 0.6685, 0.8374, 0.6235], ["Si", 0.5015, 0.0074, 0.6231], ["Si", 0.673, 0.3419, 0.6227], ["Si", 0.8313, 0.6701, 0.6227], ["Si", 0.8336, 0.1679, 0.6239], ["C", 0.1665, 0.6715, 0.6081], ["C", 0.3318, 0.0015, 0.6088], ["C", 0.1661, 0.1717, 0.6101], ["C", 0.3323, 0.5043, 0.6082], ["C", 0.5036, 0.8403, 0.609], ["C", 0.4997, 0.3327, 0.6094], ["C", 0.6658, 0.67, 0.6082], ["C", 0.8335, 0.0031, 0.609], ["C", 0.6701, 0.1725, 0.6087], ["C", 0.8358, 0.5065, 0.6079], ["C", 0.9971, 0.8368, 0.6084], ["C", 0.9996, 0.3355, 0.6096], ["Si", 0.1664, 0.6676, 0.5655], ["Si", 0.333, 0.0002, 0.5659], ["Si", 0.1665, 0.1677, 0.5664], ["Si", 0.3326, 0.5003, 0.5656], ["Si", 0.501, 0.8347, 0.5659], ["Si", 0.4997, 0.3324, 0.566], ["Si", 0.6668, 0.6676, 0.5655], ["Si", 0.8333, 0.0005, 0.5659], ["Si", 0.6676, 0.1677, 0.5659], ["Si", 0.8337, 0.5011, 0.5654], ["Si", 0.9993, 0.8339, 0.5656], ["Si", 0.9998, 0.3332, 0.5662], ["C", 0.1667, 0.5, 0.5514], ["C", 0.3333, 0.8333, 0.5514], ["C", 0.1667, 1.0, 0.5514], ["C", 0.3333, 0.3333, 0.5514], ["C", 0.5, 0.6667, 0.5514], ["C", 0.5, 0.1667, 0.5514], ["C", 0.6667, 0.5, 0.5514], ["C", 0.8333, 0.8333, 0.5514], ["C", 0.6667, 1.0, 0.5514], ["C", 0.8333, 0.3333, 0.5514], ["C", 0.0, 0.6667, 0.5514], ["C", 0.0, 0.1667, 0.5514], ["Si", 0.1667, 0.5, 0.5084], ["Si", 0.3333, 0.8333, 0.5084], ["Si", 0.1667, 1.0, 0.5084], ["Si", 0.3333, 0.3333, 0.5084], ["Si", 0.5, 0.6667, 0.5084], ["Si", 0.5, 0.1667, 0.5084], ["Si", 0.6667, 0.5, 0.5084], ["Si", 0.8333, 0.8333, 0.5084], ["Si", 0.6667, 1.0, 0.5084], ["Si", 0.8333, 0.3333, 0.5084], ["Si", 0.0, 0.6667, 0.5084], ["Si", 0.0, 0.1667, 0.5084], ["C", 0.1667, 0.6667, 0.494], ["C", 0.3333, 0.0, 0.494], ["C", 0.1667, 0.1667, 0.494], ["C", 0.3333, 0.5, 0.494], ["C", 0.5, 0.8333, 0.494], ["C", 0.5, 0.3333, 0.494], ["C", 0.6667, 0.6667, 0.494], ["C", 0.8333, 0.0, 0.494], ["C", 0.6667, 0.1667, 0.494], ["C", 0.8333, 0.5, 0.494], ["C", 0.0, 0.8333, 0.494], ["C", 0.0, 0.3333, 0.494], ["Si", 0.1667, 0.6667, 0.4511], ["Si", 0.3333, 0.0, 0.4511], ["Si", 0.1667, 0.1667, 0.4511], ["Si", 0.3333, 0.5, 0.4511], ["Si", 0.5, 0.8333, 0.4511], ["Si", 0.5, 0.3333, 0.4511], ["Si", 0.6667, 0.6667, 0.4511], ["Si", 0.8333, 0.0, 0.4511], ["Si", 0.6667, 0.1667, 0.4511], ["Si", 0.8333, 0.5, 0.4511], ["Si", 0.0, 0.8333, 0.4511], ["Si", 0.0, 0.3333, 0.4511], ["C", 1.0, 0.5, 0.437], ["C", 0.1667, 0.8333, 0.437], ["C", 0.0, 0.0, 0.437], ["C", 0.1667, 0.3333, 0.437], ["C", 0.3333, 0.6667, 0.437], ["C", 0.3333, 0.1667, 0.437], ["C", 0.5, 0.5, 0.437], ["C", 0.6667, 0.8333, 0.437], ["C", 0.5, 1.0, 0.437], ["C", 0.6667, 0.3333, 0.437], ["C", 0.8333, 0.6667, 0.437], ["C", 0.8333, 0.1667, 0.437], ["Si", 1.0, 0.5, 0.3939], ["Si", 0.1667, 0.8333, 0.3939], ["Si", 0.0, 0.0, 0.3939], ["Si", 0.1667, 0.3333, 0.3939], ["Si", 0.3333, 0.6667, 0.3939], ["Si", 0.3333, 0.1667, 0.3939], ["Si", 0.5, 0.5, 0.3939], ["Si", 0.6667, 0.8333, 0.3939], ["Si", 0.5, 1.0, 0.3939], ["Si", 0.6667, 0.3333, 0.3939], ["Si", 0.8333, 0.6667, 0.3939], ["Si", 0.8333, 0.1667, 0.3939], ["C", 0.1667, 0.6667, 0.3796], ["C", 0.3333, 0.0, 0.3796], ["C", 0.1667, 0.1667, 0.3796], ["C", 0.3333, 0.5, 0.3796], ["C", 0.5, 0.8333, 0.3796], ["C", 0.5, 0.3333, 0.3796], ["C", 0.6667, 0.6667, 0.3796], ["C", 0.8333, 0.0, 0.3796], ["C", 0.6667, 0.1667, 0.3796], ["C", 0.8333, 0.5, 0.3796], ["C", 0.0, 0.8333, 0.3796], ["C", 0.0, 0.3333, 0.3796], ["H", 0.1667, 0.6667, 0.3553], ["H", 0.3333, 0.0, 0.3553], ["H", 0.1667, 0.1667, 0.3553], ["H", 0.3333, 0.5, 0.3553], ["H", 0.5, 0.8333, 0.3553], ["H", 0.5, 0.3333, 0.3553], ["H", 0.6667, 0.6667, 0.3553], ["H", 0.8333, 0.0, 0.3553], ["H", 0.6667, 0.1667, 0.3553], ["H", 0.8333, 0.5, 0.3553], ["H", 0.0, 0.8333, 0.3553], ["H", 0.0, 0.3333, 0.3553], ["Si", 0.998, 0.4995, 0.999], ["Si", 0.167, 0.8321, 0.9994], ["Si", 0.9982, 0.9988, 0.9992], ["Si", 0.1661, 0.3309, 0.9994], ["Si", 0.3332, 0.6657, 0.9993], ["Si", 0.3361, 0.1649, 0.9999], ["Si", 0.5001, 0.4974, 0.0002], ["Si", 0.6677, 0.8311, 0.9995], ["Si", 0.4997, 0.9996, 0.0006], ["Si", 0.67, 0.3359, 0.0018], ["Si", 0.8302, 0.6648, 0.0003], ["Si", 0.8344, 0.1676, 0.9991], ["C", 0.1661, 0.665, 0.0137], ["C", 0.3323, 0.9979, 0.0146], ["C", 0.1672, 0.1644, 0.0133], ["C", 0.3327, 0.4983, 0.0134], ["C", 0.5006, 0.8323, 0.0136], ["C", 0.5002, 0.3316, 0.0148], ["C", 0.6653, 0.6648, 0.0147], ["C", 0.8333, 0.0008, 0.0138], ["C", 0.6685, 0.1666, 0.0141], ["C", 0.8354, 0.5025, 0.0152], ["C", 0.9989, 0.8326, 0.0134], ["C", 0.0002, 0.3336, 0.0135], ["Si", 0.1664, 0.6663, 0.0568], ["Si", 0.3328, 0.9995, 0.0572], ["Si", 0.1666, 0.166, 0.0568], ["Si", 0.333, 0.4997, 0.0568], ["Si", 0.5, 0.8329, 0.0568], ["Si", 0.4998, 0.333, 0.0574], ["Si", 0.6665, 0.6663, 0.0573], ["Si", 0.8334, 0.0004, 0.0569], ["Si", 0.6673, 0.1665, 0.0572], ["Si", 0.8341, 0.5009, 0.0575], ["Si", 0.9998, 0.8333, 0.0568], ["Si", 1.0, 0.3335, 0.0568], ["C", 0.1667, 0.5, 0.0714], ["C", 0.3333, 0.8333, 0.0714], ["C", 0.1667, 1.0, 0.0714], ["C", 0.3333, 0.3333, 0.0714], ["C", 0.5, 0.6667, 0.0714], ["C", 0.5, 0.1667, 0.0714], ["C", 0.6667, 0.5, 0.0714], ["C", 0.8333, 0.8333, 0.0714], ["C", 0.6667, 1.0, 0.0714], ["C", 0.8333, 0.3333, 0.0714], ["C", 0.0, 0.6667, 0.0714], ["C", 0.0, 0.1667, 0.0714], ["Si", 0.1667, 0.5, 0.1144], ["Si", 0.3333, 0.8333, 0.1144], ["Si", 0.1667, 1.0, 0.1144], ["Si", 0.3333, 0.3333, 0.1144], ["Si", 0.5, 0.6667, 0.1144], ["Si", 0.5, 0.1667, 0.1144], ["Si", 0.6667, 0.5, 0.1144], ["Si", 0.8333, 0.8333, 0.1144], ["Si", 0.6667, 1.0, 0.1144], ["Si", 0.8333, 0.3333, 0.1144], ["Si", 0.0, 0.6667, 0.1144], ["Si", 0.0, 0.1667, 0.1144], ["C", 0.1667, 0.6667, 0.1288], ["C", 0.3333, 0.0, 0.1288], ["C", 0.1667, 0.1667, 0.1288], ["C", 0.3333, 0.5, 0.1288], ["C", 0.5, 0.8333, 0.1288], ["C", 0.5, 0.3333, 0.1288], ["C", 0.6667, 0.6667, 0.1288], ["C", 0.8333, 0.0, 0.1288], ["C", 0.6667, 0.1667, 0.1288], ["C", 0.8333, 0.5, 0.1288], ["C", 0.0, 0.8333, 0.1288], ["C", 0.0, 0.3333, 0.1288], ["Si", 0.1667, 0.6667, 0.1717], ["Si", 0.3333, 0.0, 0.1717], ["Si", 0.1667, 0.1667, 0.1717], ["Si", 0.3333, 0.5, 0.1717], ["Si", 0.5, 0.8333, 0.1717], ["Si", 0.5, 0.3333, 0.1717], ["Si", 0.6667, 0.6667, 0.1717], ["Si", 0.8333, 0.0, 0.1717], ["Si", 0.6667, 0.1667, 0.1717], ["Si", 0.8333, 0.5, 0.1717], ["Si", 0.0, 0.8333, 0.1717], ["Si", 0.0, 0.3333, 0.1717], ["C", 1.0, 0.5, 0.1859], ["C", 0.1667, 0.8333, 0.1859], ["C", 0.0, 0.0, 0.1859], ["C", 0.1667, 0.3333, 0.1859], ["C", 0.3333, 0.6667, 0.1859], ["C", 0.3333, 0.1667, 0.1859], ["C", 0.5, 0.5, 0.1859], ["C", 0.6667, 0.8333, 0.1859], ["C", 0.5, 1.0, 0.1859], ["C", 0.6667, 0.3333, 0.1859], ["C", 0.8333, 0.6667, 0.1859], ["C", 0.8333, 0.1667, 0.1859], ["Si", 1.0, 0.5, 0.2289], ["Si", 0.1667, 0.8333, 0.2289], ["Si", 0.0, 0.0, 0.2289], ["Si", 0.1667, 0.3333, 0.2289], ["Si", 0.3333, 0.6667, 0.2289], ["Si", 0.3333, 0.1667, 0.2289], ["Si", 0.5, 0.5, 0.2289], ["Si", 0.6667, 0.8333, 0.2289], ["Si", 0.5, 1.0, 0.2289], ["Si", 0.6667, 0.3333, 0.2289], ["Si", 0.8333, 0.6667, 0.2289], ["Si", 0.8333, 0.1667, 0.2289], ["C", 0.1667, 0.6667, 0.2432], ["C", 0.3333, 0.0, 0.2432], ["C", 0.1667, 0.1667, 0.2432], ["C", 0.3333, 0.5, 0.2432], ["C", 0.5, 0.8333, 0.2432], ["C", 0.5, 0.3333, 0.2432], ["C", 0.6667, 0.6667, 0.2432], ["C", 0.8333, 0.0, 0.2432], ["C", 0.6667, 0.1667, 0.2432], ["C", 0.8333, 0.5, 0.2432], ["C", 0.0, 0.8333, 0.2432], ["C", 0.0, 0.3333, 0.2432], ["H", 0.1667, 0.6667, 0.2675], ["H", 0.3333, 0.0, 0.2675], ["H", 0.1667, 0.1667, 0.2675], ["H", 0.3333, 0.5, 0.2675], ["H", 0.5, 0.8333, 0.2675], ["H", 0.5, 0.3333, 0.2675], ["H", 0.6667, 0.6667, 0.2675], ["H", 0.8333, 0.0, 0.2675], ["H", 0.6667, 0.1667, 0.2675], ["H", 0.8333, 0.5, 0.2675], ["H", 0.0, 0.8333, 0.2675], ["H", 0.0, 0.3333, 0.2675], ["O", 0.5014, 0.7934, 0.7871], ["O", 0.2993, 0.0594, 0.9021], ["Ti", 0.9435, 0.1796, 0.8043], ["Zr", 0.4006, 0.614, 0.7581], ["O", 0.9575, 0.8142, 0.9144], ["Ti", 0.0999, 0.6489, 0.8185], ["O", 0.1533, 0.3113, 0.9623], ["O", 0.1633, 0.6677, 0.908], ["O", 0.0631, 0.2584, 0.8369], ["O", 0.3356, 0.2882, 0.736], ["O", 0.6478, 0.0232, 0.7155], ["O", 0.7284, 0.4765, 0.7747], ["O", 0.407, 0.2583, 0.7922], ["O", 0.7001, 0.3585, 0.6598], ["Zr", 0.6632, 0.1845, 0.6871], ["O", 0.8437, 0.1798, 0.9608], ["O", 0.6822, 0.8378, 0.6612], ["O", 0.9694, 0.7196, 0.7276], ["O", 0.9149, 0.5837, 0.8309], ["O", 0.5934, 0.8155, 0.8598], ["Zr", 0.4606, 0.9898, 0.7377], ["Ti", 0.3345, 0.7053, 0.9222], ["O", 0.5755, 0.232, 0.9197], ["Ti", 0.1471, 0.2219, 0.7387], ["Zr", 0.0098, 0.6766, 0.9328], ["O", 0.9927, 0.3299, 0.9084], ["O", 0.4766, 0.8905, 0.9112], ["O", 0.1863, 0.4276, 0.7357], ["Ti", 0.5874, 0.8968, 0.8206], ["O", 0.5258, 0.1282, 0.7725], ["Zr", 0.619, 0.4547, 0.9318], ["O", 0.3493, 0.1611, 0.9624], ["O", 0.4973, 0.5014, 0.6577], ["O", 0.6869, 0.3514, 0.9651], ["O", 0.8208, 0.6627, 0.6603], ["Zr", 0.8632, 0.0229, 0.6964], ["Zr", 0.2708, 0.3103, 0.8133], ["O", 0.5208, 0.1909, 0.7172], ["O", 0.6814, 0.8243, 0.963], ["O", 0.9941, 0.0008, 0.6613], ["Zr", 0.6166, 0.6489, 0.6874], ["O", 0.3311, 0.4123, 0.8542], ["Ti", 0.313, 0.2082, 0.8813], ["Ti", 0.7673, 0.5825, 0.8113], ["O", 0.8202, 0.3657, 0.7157], ["O", 0.0866, 0.6096, 0.7743], ["Zr", 0.2306, 0.5385, 0.6896], ["O", 0.7235, 0.145, 0.8912], ["Zr", 0.5321, 0.3238, 0.7535], ["O", 0.2599, 0.9154, 0.7692], ["O", 0.4823, 0.3863, 0.8946], ["O", 0.8201, 0.977, 0.9121], ["Zr", 0.7997, 0.302, 0.9282], ["Zr", 0.3601, 0.0376, 0.8085], ["Ti", 0.8092, 0.8159, 0.9336], ["O", 0.8214, 0.492, 0.914], ["Zr", 0.5265, 0.5836, 0.8727], ["O", 0.4319, 0.6039, 0.7089], ["Ti", 0.1583, 0.758, 0.7436], ["O", 0.2058, 0.8367, 0.825], ["O", 0.1633, 0.8261, 0.9622], ["O", 0.0957, 0.1784, 0.7806], ["O", 0.9845, 0.9986, 0.9614], ["O", 0.4948, 0.0072, 0.9638], ["O", 0.6236, 0.563, 0.8366], ["O", 0.3097, 0.1442, 0.6614], ["O", 0.5139, 0.0329, 0.6595], ["O", 0.1589, 0.2224, 0.8965], ["Ti", 0.4185, 0.0791, 0.9353], ["O", 0.8245, 0.664, 0.9622], ["O", 0.0835, 0.5793, 0.7135], ["O", 0.9516, 0.2, 0.7257], ["O", 0.346, 0.5712, 0.8977], ["O", 0.5069, 0.4876, 0.9634], ["O", 0.3006, 0.4817, 0.7923], ["O", 0.1425, 0.8424, 0.6596], ["O", 0.9083, 0.3065, 0.786], ["O", 0.5099, 0.0083, 0.8292], ["O", 0.5624, 0.5735, 0.7587], ["O", 0.7655, 0.8268, 0.7185], ["Zr", 0.9802, 0.3987, 0.745], ["Zr", 0.7821, 0.6891, 0.7491], ["O", 0.778, 0.015, 0.8119], ["O", 0.074, 0.0555, 0.7143], ["O", 0.152, 0.5519, 0.8448], ["Zr", 0.1515, 0.4164, 0.8747], ["Ti", 0.6553, 0.9615, 0.8929], ["Ti", 0.1798, 0.9965, 0.685], ["O", 0.3362, 0.7575, 0.7367], ["O", 0.1736, 0.3667, 0.6621], ["O", 0.6938, 0.5348, 0.7124], ["O", 0.3332, 0.6656, 0.9621], ["Zr", 0.0194, 0.1705, 0.9325], ["O", 0.6611, 0.6565, 0.91], ["O", 0.983, 0.4994, 0.9618], ["O", 0.333, 0.6847, 0.6584], ["Zr", 0.8887, 0.5562, 0.6914], ["O", 0.8266, 0.1532, 0.6622], ["O", 0.2904, 0.1416, 0.8416], ["O", 0.2652, 0.9365, 0.7129], ["O", 0.0077, 0.515, 0.6594], ["O", 0.8442, 0.7531, 0.7918]]}, "structure_after_r2scan": {"lattice_angstrom": [[9.228, 5.328, 0.0], [-9.228, 5.328, 0.0], [0.0, 0.0, 44.0]], "sites_fractional": [["Si", 0.001, 0.5026, 0.6221], ["Si", 0.1622, 0.8337, 0.6223], ["Si", 0.998, 0.0003, 0.6233], ["Si", 0.168, 0.3392, 0.6244], ["Si", 0.3348, 0.6722, 0.6217], ["Si", 0.33, 0.1638, 0.6238], ["Si", 0.4974, 0.4988, 0.621], ["Si", 0.6682, 0.8347, 0.6235], ["Si", 0.5005, 0.0047, 0.623], ["Si", 0.6726, 0.3392, 0.6227], ["Si", 0.8313, 0.6673, 0.6227], ["Si", 0.8333, 0.1653, 0.6238], ["C", 0.1666, 0.6694, 0.6082], ["C", 0.3314, 0.9996, 0.6087], ["C", 0.166, 0.1697, 0.6101], ["C", 0.3323, 0.5025, 0.6081], ["C", 0.5031, 0.838, 0.6092], ["C", 0.4994, 0.3308, 0.6095], ["C", 0.6656, 0.6676, 0.6083], ["C", 0.8332, 0.0008, 0.609], ["C", 0.6695, 0.1701, 0.6088], ["C", 0.8354, 0.5041, 0.6079], ["C", 0.9969, 0.8345, 0.6084], ["C", 0.9992, 0.3333, 0.6096], ["Si", 0.1665, 0.6673, 0.5655], ["Si", 0.3329, 0.9998, 0.5658], ["Si", 0.1665, 0.1674, 0.5663], ["Si", 0.3326, 0.5001, 0.5655], ["Si", 0.5009, 0.8343, 0.5659], ["Si", 0.4996, 0.332, 0.5659], ["Si", 0.6668, 0.6672, 0.5656], ["Si", 0.8332, 0.0, 0.5658], ["Si", 0.6676, 0.1674, 0.5659], ["Si", 0.8337, 0.5008, 0.5654], ["Si", 0.9991, 0.8333, 0.5656], ["Si", 0.9996, 0.3328, 0.5661], ["C", 0.1667, 0.5, 0.5514], ["C", 0.3333, 0.8333, 0.5514], ["C", 0.1667, 1.0, 0.5514], ["C", 0.3333, 0.3333, 0.5514], ["C", 0.5, 0.6667, 0.5514], ["C", 0.5, 0.1667, 0.5514], ["C", 0.6667, 0.5, 0.5514], ["C", 0.8333, 0.8333, 0.5514], ["C", 0.6667, 1.0, 0.5514], ["C", 0.8333, 0.3333, 0.5514], ["C", 0.0, 0.6667, 0.5514], ["C", 0.0, 0.1667, 0.5514], ["Si", 0.1667, 0.5, 0.5084], ["Si", 0.3333, 0.8333, 0.5084], ["Si", 0.1667, 1.0, 0.5084], ["Si", 0.3333, 0.3333, 0.5084], ["Si", 0.5, 0.6667, 0.5084], ["Si", 0.5, 0.1667, 0.5084], ["Si", 0.6667, 0.5, 0.5084], ["Si", 0.8333, 0.8333, 0.5084], ["Si", 0.6667, 1.0, 0.5084], ["Si", 0.8333, 0.3333, 0.5084], ["Si", 0.0, 0.6667, 0.5084], ["Si", 0.0, 0.1667, 0.5084], ["C", 0.1667, 0.6667, 0.494], ["C", 0.3333, 0.0, 0.494], ["C", 0.1667, 0.1667, 0.494], ["C", 0.3333, 0.5, 0.494], ["C", 0.5, 0.8333, 0.494], ["C", 0.5, 0.3333, 0.494], ["C", 0.6667, 0.6667, 0.494], ["C", 0.8333, 0.0, 0.494], ["C", 0.6667, 0.1667, 0.494], ["C", 0.8333, 0.5, 0.494], ["C", 0.0, 0.8333, 0.494], ["C", 0.0, 0.3333, 0.494], ["Si", 0.1667, 0.6667, 0.4511], ["Si", 0.3333, 0.0, 0.4511], ["Si", 0.1667, 0.1667, 0.4511], ["Si", 0.3333, 0.5, 0.4511], ["Si", 0.5, 0.8333, 0.4511], ["Si", 0.5, 0.3333, 0.4511], ["Si", 0.6667, 0.6667, 0.4511], ["Si", 0.8333, 0.0, 0.4511], ["Si", 0.6667, 0.1667, 0.4511], ["Si", 0.8333, 0.5, 0.4511], ["Si", 0.0, 0.8333, 0.4511], ["Si", 0.0, 0.3333, 0.4511], ["C", 1.0, 0.5, 0.437], ["C", 0.1667, 0.8333, 0.437], ["C", 0.0, 0.0, 0.437], ["C", 0.1667, 0.3333, 0.437], ["C", 0.3333, 0.6667, 0.437], ["C", 0.3333, 0.1667, 0.437], ["C", 0.5, 0.5, 0.437], ["C", 0.6667, 0.8333, 0.437], ["C", 0.5, 1.0, 0.437], ["C", 0.6667, 0.3333, 0.437], ["C", 0.8333, 0.6667, 0.437], ["C", 0.8333, 0.1667, 0.437], ["Si", 1.0, 0.5, 0.3939], ["Si", 0.1667, 0.8333, 0.3939], ["Si", 0.0, 0.0, 0.3939], ["Si", 0.1667, 0.3333, 0.3939], ["Si", 0.3333, 0.6667, 0.3939], ["Si", 0.3333, 0.1667, 0.3939], ["Si", 0.5, 0.5, 0.3939], ["Si", 0.6667, 0.8333, 0.3939], ["Si", 0.5, 1.0, 0.3939], ["Si", 0.6667, 0.3333, 0.3939], ["Si", 0.8333, 0.6667, 0.3939], ["Si", 0.8333, 0.1667, 0.3939], ["C", 0.1667, 0.6667, 0.3796], ["C", 0.3333, 0.0, 0.3796], ["C", 0.1667, 0.1667, 0.3796], ["C", 0.3333, 0.5, 0.3796], ["C", 0.5, 0.8333, 0.3796], ["C", 0.5, 0.3333, 0.3796], ["C", 0.6667, 0.6667, 0.3796], ["C", 0.8333, 0.0, 0.3796], ["C", 0.6667, 0.1667, 0.3796], ["C", 0.8333, 0.5, 0.3796], ["C", 0.0, 0.8333, 0.3796], ["C", 0.0, 0.3333, 0.3796], ["H", 0.1667, 0.6667, 0.3553], ["H", 0.3333, 0.0, 0.3553], ["H", 0.1667, 0.1667, 0.3553], ["H", 0.3333, 0.5, 0.3553], ["H", 0.5, 0.8333, 0.3553], ["H", 0.5, 0.3333, 0.3553], ["H", 0.6667, 0.6667, 0.3553], ["H", 0.8333, 0.0, 0.3553], ["H", 0.6667, 0.1667, 0.3553], ["H", 0.8333, 0.5, 0.3553], ["H", 0.0, 0.8333, 0.3553], ["H", 0.0, 0.3333, 0.3553], ["Si", 0.9979, 0.4982, 0.9992], ["Si", 0.1659, 0.831, 0.9997], ["Si", 0.9977, 0.9971, 0.9995], ["Si", 0.1656, 0.3294, 0.9995], ["Si", 0.3324, 0.664, 0.9995], ["Si", 0.3357, 0.1645, 0.0005], ["Si", 0.5002, 0.4965, 0.0003], ["Si", 0.6673, 0.8298, 0.9996], ["Si", 0.4985, 0.9976, 0.0005], ["Si", 0.6698, 0.3346, 0.0019], ["Si", 0.8298, 0.6634, 0.0006], ["Si", 0.8341, 0.1663, 0.9992], ["C", 0.166, 0.6642, 0.0137], ["C", 0.332, 0.997, 0.0146], ["C", 0.1669, 0.1634, 0.0135], ["C", 0.3324, 0.497, 0.0133], ["C", 0.5002, 0.831, 0.0134], ["C", 0.5004, 0.331, 0.0149], ["C", 0.665, 0.6639, 0.0148], ["C", 0.8328, 0.9997, 0.0138], ["C", 0.6675, 0.1649, 0.0139], ["C", 0.8349, 0.501, 0.0152], ["C", 0.9984, 0.8314, 0.0136], ["C", 0.0, 0.3324, 0.0135], ["Si", 0.1663, 0.666, 0.0568], ["Si", 0.3327, 0.9992, 0.0573], ["Si", 0.1665, 0.1658, 0.0569], ["Si", 0.3329, 0.4994, 0.0568], ["Si", 0.5, 0.8328, 0.0568], ["Si", 0.5, 0.3329, 0.0575], ["Si", 0.6663, 0.666, 0.0573], ["Si", 0.8332, 0.0002, 0.0569], ["Si", 0.6671, 0.1661, 0.0571], ["Si", 0.834, 0.5007, 0.0575], ["Si", 0.9996, 0.833, 0.0569], ["Si", 0.9999, 0.3333, 0.0568], ["C", 0.1667, 0.5, 0.0714], ["C", 0.3333, 0.8333, 0.0714], ["C", 0.1667, 1.0, 0.0714], ["C", 0.3333, 0.3333, 0.0714], ["C", 0.5, 0.6667, 0.0714], ["C", 0.5, 0.1667, 0.0714], ["C", 0.6667, 0.5, 0.0714], ["C", 0.8333, 0.8333, 0.0714], ["C", 0.6667, 1.0, 0.0714], ["C", 0.8333, 0.3333, 0.0714], ["C", 0.0, 0.6667, 0.0714], ["C", 0.0, 0.1667, 0.0714], ["Si", 0.1667, 0.5, 0.1144], ["Si", 0.3333, 0.8333, 0.1144], ["Si", 0.1667, 1.0, 0.1144], ["Si", 0.3333, 0.3333, 0.1144], ["Si", 0.5, 0.6667, 0.1144], ["Si", 0.5, 0.1667, 0.1144], ["Si", 0.6667, 0.5, 0.1144], ["Si", 0.8333, 0.8333, 0.1144], ["Si", 0.6667, 1.0, 0.1144], ["Si", 0.8333, 0.3333, 0.1144], ["Si", 0.0, 0.6667, 0.1144], ["Si", 0.0, 0.1667, 0.1144], ["C", 0.1667, 0.6667, 0.1288], ["C", 0.3333, 0.0, 0.1288], ["C", 0.1667, 0.1667, 0.1288], ["C", 0.3333, 0.5, 0.1288], ["C", 0.5, 0.8333, 0.1288], ["C", 0.5, 0.3333, 0.1288], ["C", 0.6667, 0.6667, 0.1288], ["C", 0.8333, 0.0, 0.1288], ["C", 0.6667, 0.1667, 0.1288], ["C", 0.8333, 0.5, 0.1288], ["C", 0.0, 0.8333, 0.1288], ["C", 0.0, 0.3333, 0.1288], ["Si", 0.1667, 0.6667, 0.1717], ["Si", 0.3333, 0.0, 0.1717], ["Si", 0.1667, 0.1667, 0.1717], ["Si", 0.3333, 0.5, 0.1717], ["Si", 0.5, 0.8333, 0.1717], ["Si", 0.5, 0.3333, 0.1717], ["Si", 0.6667, 0.6667, 0.1717], ["Si", 0.8333, 0.0, 0.1717], ["Si", 0.6667, 0.1667, 0.1717], ["Si", 0.8333, 0.5, 0.1717], ["Si", 0.0, 0.8333, 0.1717], ["Si", 0.0, 0.3333, 0.1717], ["C", 1.0, 0.5, 0.1859], ["C", 0.1667, 0.8333, 0.1859], ["C", 0.0, 0.0, 0.1859], ["C", 0.1667, 0.3333, 0.1859], ["C", 0.3333, 0.6667, 0.1859], ["C", 0.3333, 0.1667, 0.1859], ["C", 0.5, 0.5, 0.1859], ["C", 0.6667, 0.8333, 0.1859], ["C", 0.5, 1.0, 0.1859], ["C", 0.6667, 0.3333, 0.1859], ["C", 0.8333, 0.6667, 0.1859], ["C", 0.8333, 0.1667, 0.1859], ["Si", 1.0, 0.5, 0.2289], ["Si", 0.1667, 0.8333, 0.2289], ["Si", 0.0, 0.0, 0.2289], ["Si", 0.1667, 0.3333, 0.2289], ["Si", 0.3333, 0.6667, 0.2289], ["Si", 0.3333, 0.1667, 0.2289], ["Si", 0.5, 0.5, 0.2289], ["Si", 0.6667, 0.8333, 0.2289], ["Si", 0.5, 1.0, 0.2289], ["Si", 0.6667, 0.3333, 0.2289], ["Si", 0.8333, 0.6667, 0.2289], ["Si", 0.8333, 0.1667, 0.2289], ["C", 0.1667, 0.6667, 0.2432], ["C", 0.3333, 0.0, 0.2432], ["C", 0.1667, 0.1667, 0.2432], ["C", 0.3333, 0.5, 0.2432], ["C", 0.5, 0.8333, 0.2432], ["C", 0.5, 0.3333, 0.2432], ["C", 0.6667, 0.6667, 0.2432], ["C", 0.8333, 0.0, 0.2432], ["C", 0.6667, 0.1667, 0.2432], ["C", 0.8333, 0.5, 0.2432], ["C", 0.0, 0.8333, 0.2432], ["C", 0.0, 0.3333, 0.2432], ["H", 0.1667, 0.6667, 0.2675], ["H", 0.3333, 0.0, 0.2675], ["H", 0.1667, 0.1667, 0.2675], ["H", 0.3333, 0.5, 0.2675], ["H", 0.5, 0.8333, 0.2675], ["H", 0.5, 0.3333, 0.2675], ["H", 0.6667, 0.6667, 0.2675], ["H", 0.8333, 0.0, 0.2675], ["H", 0.6667, 0.1667, 0.2675], ["H", 0.8333, 0.5, 0.2675], ["H", 0.0, 0.8333, 0.2675], ["H", 0.0, 0.3333, 0.2675], ["O", 0.4977, 0.7779, 0.7873], ["O", 0.2992, 0.052, 0.9025], ["Ti", 0.9437, 0.1654, 0.8037], ["Zr", 0.3977, 0.6008, 0.7578], ["O", 0.9567, 0.8096, 0.9146], ["Ti", 0.0996, 0.6369, 0.8182], ["O", 0.1524, 0.3084, 0.9624], ["O", 0.1684, 0.6714, 0.9085], ["O", 0.0606, 0.2444, 0.8365], ["O", 0.3325, 0.2746, 0.7363], ["O", 0.6464, 0.0142, 0.7147], ["O", 0.7269, 0.4649, 0.7746], ["O", 0.4083, 0.2469, 0.7923], ["O", 0.6999, 0.3536, 0.66], ["Zr", 0.6624, 0.1776, 0.6866], ["O", 0.8428, 0.1763, 0.9607], ["O", 0.6826, 0.8328, 0.6614], ["O", 0.9676, 0.7092, 0.728], ["O", 0.914, 0.5701, 0.8305], ["O", 0.5925, 0.8038, 0.8587], ["Zr", 0.458, 0.9793, 0.7367], ["Ti", 0.3353, 0.6954, 0.9221], ["O", 0.5742, 0.2273, 0.9199], ["Ti", 0.144, 0.2096, 0.7384], ["Zr", 0.0113, 0.6743, 0.9332], ["O", 0.9912, 0.3233, 0.908], ["O", 0.4847, 0.8749, 0.9113], ["O", 0.1839, 0.4151, 0.7352], ["Ti", 0.5875, 0.884, 0.82], ["O", 0.5242, 0.1164, 0.7719], ["Zr", 0.6176, 0.4496, 0.9322], ["O", 0.3491, 0.1626, 0.9628], ["O", 0.4952, 0.497, 0.6577], ["O", 0.6854, 0.3471, 0.9651], ["O", 0.8201, 0.6573, 0.6605], ["Zr", 0.8596, 0.0122, 0.6957], ["Zr", 0.2698, 0.2959, 0.8131], ["O", 0.5196, 0.1816, 0.7169], ["O", 0.681, 0.8218, 0.963], ["O", 0.9944, 0.9964, 0.6611], ["Zr", 0.6168, 0.642, 0.6872], ["O", 0.3291, 0.4008, 0.8536], ["Ti", 0.3114, 0.1991, 0.8814], ["Ti", 0.7651, 0.5681, 0.8114], ["O", 0.8187, 0.3574, 0.7156], ["O", 0.0881, 0.5991, 0.7742], ["Zr", 0.2319, 0.5315, 0.6892], ["O", 0.7207, 0.1381, 0.8912], ["Zr", 0.5301, 0.3122, 0.7532], ["O", 0.2614, 0.9028, 0.7693], ["O", 0.4778, 0.3776, 0.8952], ["O", 0.8208, 0.9712, 0.9118], ["Zr", 0.7988, 0.2975, 0.9281], ["Zr", 0.3613, 0.0258, 0.8085], ["Ti", 0.8061, 0.8084, 0.9338], ["O", 0.8208, 0.4877, 0.9145], ["Zr", 0.5231, 0.5733, 0.8725], ["O", 0.4317, 0.594, 0.7091], ["Ti", 0.1573, 0.747, 0.7431], ["O", 0.2071, 0.8244, 0.8249], ["O", 0.1608, 0.8258, 0.9625], ["O", 0.0938, 0.1617, 0.7805], ["O", 0.9848, 0.9957, 0.9617], ["O", 0.4907, 0.0011, 0.9634], ["O", 0.6215, 0.5468, 0.8371], ["O", 0.3084, 0.1401, 0.6614], ["O", 0.5106, 0.0276, 0.6596], ["O", 0.1566, 0.2129, 0.8967], ["Ti", 0.4158, 0.078, 0.9365], ["O", 0.8244, 0.6614, 0.9624], ["O", 0.0819, 0.5692, 0.7135], ["O", 0.949, 0.1893, 0.7254], ["O", 0.3399, 0.5579, 0.8971], ["O", 0.5074, 0.4857, 0.9634], ["O", 0.2975, 0.4654, 0.7917], ["O", 0.143, 0.8383, 0.6595], ["O", 0.911, 0.2941, 0.7856], ["O", 0.5132, 0.998, 0.8286], ["O", 0.5607, 0.5624, 0.7589], ["O", 0.7653, 0.8182, 0.7188], ["Zr", 0.9785, 0.387, 0.7445], ["Zr", 0.78, 0.6786, 0.7493], ["O", 0.7785, 1.0, 0.8112], ["O", 0.0703, 0.0442, 0.7142], ["O", 0.1517, 0.5397, 0.8442], ["Zr", 0.148, 0.4018, 0.8741], ["Ti", 0.6589, 0.9552, 0.892], ["Ti", 0.1791, 0.991, 0.6846], ["O", 0.3348, 0.7463, 0.7358], ["O", 0.1735, 0.3617, 0.6617], ["O", 0.6925, 0.5272, 0.7124], ["O", 0.3311, 0.6601, 0.9622], ["Zr", 0.0187, 0.1655, 0.9333], ["O", 0.659, 0.6503, 0.9098], ["O", 0.9843, 0.498, 0.9619], ["O", 0.3338, 0.679, 0.6587], ["Zr", 0.8875, 0.5482, 0.6911], ["O", 0.8258, 0.1486, 0.6621], ["O", 0.2919, 0.1316, 0.8418], ["O", 0.2612, 0.9273, 0.713], ["O", 0.0072, 0.5115, 0.6593], ["O", 0.8403, 0.739, 0.7922]]}, "definitions": "The barrier for holes is the channel's valence edge less the insulator's, and that for electrons is the insulator's conduction edge less the channel's. By our own rule, the glass's valence edge passes over one filled level for every 20 anions, which in oxides usually puts it 0.2 to 0.7 eV under the highest, and with nitrogen can put it further. Its conduction edge passes over up to as many empty levels that are spread over fewer than ten atoms.", "run_times": ["r²SCAN and HSE06 on the channel's crystal (8 atoms): 8 s on 16 vCPUs (Intel Xeon).", "melt, quench and vibrations of the glass with PET-MAD, 6 runs (105 atoms): 2,204 to 2,506 s each on 4 vCPUs (AMD EPYC).", "r²SCAN relaxation of the glass in the DFT code, 6 runs (105 atoms): 229 to 558 s each on 16 vCPUs (AMD EPYC).", "levels of the glass in the DFT code, once with HSE06 and twice with dielectric-dependent PBE0, 6 runs (105 atoms): 241 to 384 s each on 16 vCPUs (AMD EPYC).", "melt and quench of the insulator on the channel with PET-MAD, 10 runs (270 atoms): 1,006 to 1,803 s each on 16 vCPUs (AMD EPYC, Intel Xeon).", "r²SCAN relaxation of the stack in the DFT code, 10 runs (366 atoms): 230 to 460 s each on 16 vCPUs (AMD EPYC, Intel Xeon)."]}